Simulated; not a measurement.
{"formula": "C7H6FNO4", "space_group": "C2/c", "property": "Bader charges", "method": {"name": "r²SCAN+rVV10, with Bader's analysis of the density", "program": "our DFT code", "known_error": "In our tests on over 100 crystals, our DFT code's and VASP's mean charges of an element differed by 0.01 e in the median, and by about 0.3 e at most, in perchlorates, where our DFT code's match a calculation with all the electrons."}, "notes": ["Sites are numbered by element in the order of the structure's list, and are given only where an element's atoms differ by 0.05 e or more.", "A Bader charge is not an oxidation state: in a salt it's usually smaller, and in an alloy it also counts how the atoms share the space.", "Our own script averages the atoms' charges, and gives any maximum of the density on a bond between two like atoms of a non-metal or metalloid to those atoms.", "The remaining notes are on the crystal's structure and ground state.", "In a crystal of molecules, the gap in r²SCAN+rVV10 was typically 35 to 45% narrower than by G₀W₀ in our tests."], "structure": {"cell": {"a": 11.403, "b": 11.429, "c": 5.861, "beta": 107.17}, "sites": [["C", "4e", 0, 0.085, 0.25], ["C", "8f", 0.1006, 0.2667, 0.2355], ["C", "8f", 0.1033, 0.1456, 0.2366], ["C", "8f", 0.2154, 0.0799, 0.2308], ["H", "4e", 0, -0.0099, 0.25], ["H", "4e", 0, 0.4158, 0.25], ["H", "8f", 0.1147, 0.3986, 0.7604], ["H", "8f", 0.1765, 0.3213, 0.2253], ["O", "8f", 0.1915, 0.3513, 0.7619], ["O", "8f", 0.2163, 0.0266, 0.7229], ["N", "4e", 0, 0.3227, 0.25], ["F", "4e", 0, 0.547, 0.25]], "relaxed_in": "r²SCAN+rVV10", "starting_structure": "a measured one from the Crystallography Open Database"}, "values": {"mean_charges_e": {"C": 0.66, "H": 0.42, "O": -1.24, "N": -1.38, "F": -0.79}, "charges_of_unlike_sites_e": {"C1": 0.0, "C2": 0.52, "C3": 0.05, "C4": 1.75, "H1": 0.13, "H2": 0.59, "H3": 0.68, "H4": 0.21}, "mean_basin_volumes_Å3": {"C": 8.4, "H": 3.2, "O": 16.8, "N": 13.2, "F": 17.0}}, "ground_state": {"method": "r²SCAN+rVV10", "program": "our DFT code", "energy_above_hull_meV_per_atom": 161, "magnetic_order": "none"}, "notes_on_the_results": {"notes": ["The basins leave out 4% of the cell, where the density is under 0.001 electrons per bohr³.", "The remaining notes are on the crystal's structure and ground state.", "Its volume ends 6% smaller than in the measured structure from which it began. The calculation leaves out thermal and zero-point expansion."]}, "run_times": {"this_property": ["Our DFT code, r²SCAN+rVV10 single point with Bader charges (38 atoms, 120 k-points): 20 s on 16 vCPUs (AMD EPYC)."]}}